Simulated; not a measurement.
{"formula": "C10H24Cl2GeP2", "space_group": "C2/c", "property": "refractive index and optical absorption", "method": {"name": "r²SCAN+rVV10 by independent particles, moved to HSE06's gap, without excitons, local fields, phonons or spin–orbit coupling", "program": "dft", "known_error": "In our tests on three crystals of molecules or rare-gas atoms the refractive index was 6 to 9% too high, partly because their relaxed cells are denser than the measured ones."}, "notes": ["The onsets rest on HSE06's gap, which is too narrow in such crystals, and leave out excitons, which lower a real edge and so take back much of that error, or reverse it. In our two tests, that gap lay 0.3 and 0.4 eV above the measured edge of absorption.", "The remaining notes are on the crystal's structure and ground state.", "In a crystal of molecules, the gap in r²SCAN+rVV10 was typically 35 to 45% narrower than by G₀W₀ in our tests."], "values": {"refractive_index_at_long_wavelengths": 1.79, "electronic_permittivity": 3.21, "refractive_index_at_589_nm": 1.83, "refractive_index_at_589_nm_by_polarisation": {"along b": 1.79, "at 32° from a": 1.82, "at 56° from c": 1.87}, "birefringence_at_long_wavelengths": 0.062, "birefringence_at_589_nm": 0.071, "abbe_number": 30, "onset_of_direct_absorption_at_1_per_μm_eV": 4.9, "onset_above_band_gap_eV": 0.06, "onset_of_direct_absorption_at_10_per_μm_eV": 4.98, "direct_absorption_at_589_nm_per_μm": 0, "efficiency_of_an_ideal_solar_cell_0.5_μm_thick_by_direct_absorption_percent": 0.0}, "structure": {"cell": {"a": 12.029, "b": 9.914, "c": 13.452, "beta": 114.04}, "sites": [["Ge", "4e", 0, 0.0073, 0.25], ["C", "8f", -0.001, 0.1818, 0.488], ["C", "8f", 0.0103, 0.348, 0.3101], ["C", "8f", 0.0164, 0.3105, 0.9567], ["C", "8f", 0.218, 0.2267, 0.2079], ["C", "8f", 0.2167, 0.3917, 0.8171], ["P", "8f", 0.0554, 0.1953, 0.1592], ["H", "8f", 0.0045, 0.2874, 0.6284], ["H", "8f", 0.0467, 0.3886, 0.5414], ["H", "8f", 0.0309, 0.4364, 0.17], ["H", "8f", 0.0522, 0.0989, 0.9969], ["H", "8f", 0.0943, 0.1511, 0.5185], ["H", "8f", 0.1073, 0.3488, 0.3642], ["H", "8f", 0.109, 0.3501, 0.9931], ["H", "8f", 0.1192, 0.3715, 0.7855], ["H", "8f", 0.2303, 0.3196, 0.1693], ["H", "8f", 0.2299, 0.4837, 0.7785], ["H", "8f", 0.2518, 0.0901, 0.0957], ["H", "8f", 0.2474, 0.2565, 0.7044], ["Cl", "8f", 0.2094, 0.0424, 0.4104]], "relaxed_in": "r²SCAN+rVV10", "starting_structure": "a measured one from the Crystallography Open Database"}, "ground_state": {"method": "r²SCAN+rVV10", "program": "dft", "energy_above_hull_meV_per_atom": 41, "magnetic_order": "none"}, "notes_on_the_results": {"notes": ["Every transition is moved up by 0.70 eV, which makes the least direct gap 4.87 eV, as in HSE06. The band gap in HSE06 is 4.83 eV, and without phonons nothing is absorbed between the two.", "The transition across r²SCAN+rVV10's least direct gap, at Γ, is forbidden or nearly so: its Kane energy 2|p|²/m is under 0.01 eV. The first transition at that point whose mean Kane energy is 1 eV or more lies 1.11 eV higher.", "Some polarisation reaches 1 per μm at 4.88 eV, and at 4.98 eV all of them do, a spread of 0.10 eV. The first polarisation lies at 22° from a and the last at 51° from c, 85° apart.", "Up to 12 eV, the mean ε₂, smoothed by 0.1 eV, has peaks of 1.5 at 5.1 eV, 3.7 at 6.3 eV, 3.4 at 7.1 eV and 2.3 at 7.9 eV."]}, "run_times": {"this_property": ["HSE06 single point with band energies (78 atoms, 9 k-points, bands at 5 k-points): 33 s on 16 vCPUs (AMD EPYC).", "r²SCAN+rVV10 single point with independent-particle optics (78 atoms, 30 k-points, 284 bands, k·p interpolation between the k-points): 91 s on 16 vCPUs (Intel Xeon).", "r²SCAN+rVV10 single point with independent-particle optics (78 atoms, 30 k-points, 1 k-point for the optics, 115 empty bands): 33 s on 16 vCPUs (AMD EPYC).", "Together these used 42 vCPU-minutes."]}}